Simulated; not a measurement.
{"formula": "KCr2O4", "space_group": "P2/m", "property": "Bader charges", "method": {"name": "r²SCAN+U (U = 1 eV on Cr), with Bader's analysis of the density", "program": "our DFT code", "known_error": "In our tests on over 100 crystals, our DFT code's and VASP's mean charges of an element differed by 0.01 e in the median, and by about 0.3 e at most, in perchlorates, where our DFT code's match a calculation with all the electrons."}, "notes": ["A Bader charge is not an oxidation state: in a salt it's usually smaller, and in an alloy it also counts how the atoms share the space.", "Our own script averages the atoms' charges, and gives any maximum of the density on a bond between two like atoms of a non-metal or metalloid to those atoms.", "Electrons between the atoms, as in an electride, count as an atom's unless the density has a maximum there.", "The remaining notes are on the crystal's structure and ground state.", "r²SCAN+U can choose the wrong magnetic order, or give one to a crystal that really has none."], "caution": "The crystal's structure or ground state is in some doubt; see the notes after the results.", "values": {"mean_charges_e": {"K": 0.87, "Cr": 1.94, "O": -1.19}, "mean_basin_volumes_Å3": {"K": 18.5, "Cr": 7.3, "O": 13.6}}, "structure": {"cell": {"a": 5.015, "b": 2.965, "c": 6.444, "beta": 105.6}, "sites": [["K", "1a", 0, 0, 0], ["Cr", "1f", 0, 0.5, 0.5], ["Cr", "1g", 0.5, 0, 0.5], ["O", "2m", 0.2191, 0, 0.6562], ["O", "2n", 0.2785, 0.5, 0.3395]], "relaxed_in": "r²SCAN+U (U = 1 eV on Cr)", "starting_structure": "a guess, made by putting other elements into another crystal's structure, and relaxing or resizing it with learned potentials"}, "ground_state": {"method": "r²SCAN+U", "program": "our DFT code", "energy_above_hull_meV_per_atom": 77, "magnetic_order": "ferromagnetic", "kind_of_order_is_decided_in_this_method": false}, "notes_on_the_results": {"notes": ["The basins leave out 5% of the cell, where the density is under 0.001 electrons per bohr³.", "The remaining notes are on the crystal's structure and ground state.", "The crystal's relaxation began in space group P-1 with 7 atoms in the primitive cell, and ended within 0.03 Å of the higher symmetry of space group P2/m.", "Learned potentials relaxed some other structures of this formula and put them higher, and DFT didn't calculate them, so one may still be lower.", "The magnetic order is undecided, since the lowest states are too close to rank with confidence.", "The crystal comes out as a metal with its U, which suits insulators: a U favours moments, and an order of charges or orbitals that would open a gap can be missed."]}, "run_times": {"this_property": ["Our DFT code, r²SCAN+U single point with Bader charges (7 atoms, 960 k-points, spin-polarised): 26 s on 16 vCPUs (Intel Xeon)."]}}